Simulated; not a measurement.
{"formula": "BaMgSnTe3", "space_group": "P2_1/m", "property": "Mössbauer parameters", "of": {"nucleus": "119Sn"}, "method": {"name": "r²SCAN+rVV10", "program": "dft", "known_error": "In our tests its isomer shifts missed 27 measured ones by 0.12 mm/s on average, and its splittings were typically a quarter off, and too large for tin(II)."}, "notes": ["The parameters are for atoms at rest. Velocities are for the γ ray of 23.87 keV. The splitting has the sign of eQVzz, for the excited level's tabulated quadrupole moment Q of −132 mb (Stone, IAEA, INDC(NDS)-0833, 2021).", "The isomer shift is against CaSnO₃ or SnO₂, from the density at the nucleus by a straight line that is fitted to the measured shifts of 27 sites. How well it ranks similar crystals hasn't been tested.", "Spin–orbit coupling is left out, which can move the gradients at and beside Sn and Te. In our tests it moved some heavy elements' by next to nothing, and Bi's in Bi₂Se₃ by over half.", "The remaining notes are on the crystal's structure and ground state.", "The gap in r²SCAN+rVV10 is typically 20 to 30% too narrow, by our tests."], "values": {"sites": {"Sn": {"isomer_shift_mm_per_s": 3.69, "quadrupole_splitting_mm_per_s": 0.67, "Vzz_1e21_V_per_m2": -8.01, "asymmetry": 0.2, "Vzz_axis": "towards a neighbouring Te"}}}, "structure": {"cell": {"a": 9.555, "b": 4.581, "c": 10.359, "beta": 103.34}, "sites": [["Ba", "2e", 0.1855, 0.25, 0.2197], ["Mg", "2e", 0.0991, 0.25, 0.6083], ["Sn", "2e", 0.6568, 0.25, 0.1266], ["Te", "2e", 0.1034, 0.25, 0.8738], ["Te", "2e", 0.5611, 0.25, 0.8348], ["Te", "2e", 0.7939, 0.25, 0.4957]], "relaxed_in": "r²SCAN+rVV10", "starting_structure": "a calculated one from the Alexandria database"}, "ground_state": {"method": "r²SCAN+rVV10", "program": "dft", "energy_above_hull_meV_per_atom": 62, "magnetic_order": "none"}, "notes_on_the_results": {"notes": ["By Löwdin's projections, Sn's valence shell holds 1.92 s and 1.89 p electrons, of which the p orbital along the axis of Vzz holds 0.67 electrons, and the two across it 0.61 each on average. These counts move charge from anions to cations, so they compare only between sites with like neighbours, and to about 0.03 electron. In our tests an imbalance of under 0.2 electron followed the gradient poorly. In a few test crystals an s electron was worth about +3.6 mm/s of shift, and a p electron −0.4."]}, "run_times": {"this_property": ["r²SCAN+rVV10 single point with electric field gradients (12 atoms, 80 k-points): 10 s on 16 vCPUs (AMD EPYC).", "r²SCAN+rVV10 single point (12 atoms, 80 k-points): 16 s on 16 vCPUs (AMD EPYC).", "Together these used 6.9 vCPU-minutes."]}}